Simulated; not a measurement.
{"series": "Zr in place of Al at the grain boundaries of RhAl (CsCl type)", "what_changes": "the boundary", "about": "These values are gathered from the members' own records, and the series may have further members that aren't given here. A pair of members is compared in the methods that have both. The methods disagree on it if two put it in opposite orders, each by more than any stated margin, and it's otherwise too close to tell if one is within that margin. Signs are counted likewise. A percentage is null where the mean size is within the margin. Agreement between methods doesn't show that they're right.", "quantities": [{"quantity": "segregation energy, in eV: the guest's lowest form at the boundary less its lowest in the bulk, so negative where it's bound", "methods_and_checks": ["r²SCAN relaxations, from a learned potential's search, with the other methods as single points on those structures, scaled to their own lattices. They're at 0 K, with one guest in a small periodic cell. A guest is kept to its named sort of site, in the bulk too, though it may prefer another. In our tests on 6 cases in conducting compounds, twice the area moved the lowest segregation energy by 0.03 eV on average (3% of the mean size, and at most 0.05 eV), and the change in the work of separation by 0.02 eV on average (2% of the mean size, and at most 0.03 eV). Harder searches on other potentials found a form over 0.05 eV lower, in the bulk or at the boundary, in 1 of 20 random cases, and on the faces in 1 of 20. The wider cells were of NiAl, RuAl and TiN, the searches were in those, ZrN and TaN, and neither had a silicide or an antisite. Too few measurements could be compared to pass or fail our segregation energies in conducting compounds. Against the only one, a loosely measured free energy in NiAl, r²SCAN bound the guest too strongly, by 438% of the measured size."], "members": [{"member": "Σ3 (112)[1-10] symmetric tilt boundary", "r²SCAN": -0.66, "PBEsol": -0.6, "RPBE": -0.56}, {"member": "Σ5 (310)[001] symmetric tilt boundary", "r²SCAN": -1.2, "PBEsol": -1.08, "RPBE": -1.01}, {"member": "Σ3 (111)[1-10] symmetric tilt boundary", "r²SCAN": -0.31, "PBEsol": -0.29, "RPBE": -0.28}], "agreement": {"margin": 0.05, "all methods": {"on_each_member's_sign": {"agree": 3, "disagree": 0}, "on_each_pair's_order": {"agree": 3, "disagree": 0}}, "PBEsol against r²SCAN": {"on_each_member's_sign": {"agree": 3, "disagree": 0}, "on_each_pair's_order": {"agree": 3, "disagree": 0}, "mean_difference": 0.0667, "mean_absolute_difference_as_percent_of_the_mean_size": 9.2, "mean_absolute_difference_in_changes_between_members_as_percent_of_their_mean_size": 11.2}, "RPBE against r²SCAN": {"on_each_member's_sign": {"agree": 3, "disagree": 0}, "on_each_pair's_order": {"agree": 3, "disagree": 0}, "mean_difference": 0.107, "mean_absolute_difference_as_percent_of_the_mean_size": 14.7, "mean_absolute_difference_in_changes_between_members_as_percent_of_their_mean_size": 18.0}}}, {"quantity": "change in the ideal work of separation, in eV for each guest, when the boundary is parted into two free faces, with the guest in its lowest form on or just under either face", "methods_and_checks": ["r²SCAN relaxations, from a learned potential's search, with the other methods as single points on those structures, scaled to their own lattices. They're at 0 K, with one guest in a small periodic cell. A guest is kept to its named sort of site, in the bulk too, though it may prefer another. In our tests on 6 cases in conducting compounds, twice the area moved the lowest segregation energy by 0.03 eV on average (3% of the mean size, and at most 0.05 eV), and the change in the work of separation by 0.02 eV on average (2% of the mean size, and at most 0.03 eV). Harder searches on other potentials found a form over 0.05 eV lower, in the bulk or at the boundary, in 1 of 20 random cases, and on the faces in 1 of 20. The wider cells were of NiAl, RuAl and TiN, the searches were in those, ZrN and TaN, and neither had a silicide or an antisite. Too few measurements could be compared to pass or fail our changes to cohesion in conducting compounds. r²SCAN had the right sign for 0 of 2 guests that mechanical tests find to strengthen NiAl's boundaries, or for 2 of 2 with the guest left where the cut finds it. No other compound was checked."], "members": [{"member": "Σ3 (112)[1-10] symmetric tilt boundary", "r²SCAN": -0.16, "PBEsol": -0.13, "RPBE": -0.05}, {"member": "Σ5 (310)[001] symmetric tilt boundary", "r²SCAN": 0.15, "PBEsol": 0.16, "RPBE": 0.22}, {"member": "Σ3 (111)[1-10] symmetric tilt boundary", "note": "So its faces are metastable, and the value of a guest that disturbs them is unsure by up to about 0.3 eV. ", "r²SCAN": -0.87, "PBEsol": -0.73, "RPBE": -0.67}], "agreement": {"margin": 0.05, "all methods": {"on_each_member's_sign": {"agree": 2, "disagree": 0, "too_close_to_tell": 1}, "on_each_pair's_order": {"agree": 3, "disagree": 0}}, "PBEsol against r²SCAN": {"on_each_member's_sign": {"agree": 3, "disagree": 0}, "on_each_pair's_order": {"agree": 3, "disagree": 0}, "mean_difference": 0.06, "mean_absolute_difference_as_percent_of_the_mean_size": 15.3, "mean_absolute_difference_in_changes_between_members_as_percent_of_their_mean_size": 12.7}, "RPBE against r²SCAN": {"on_each_member's_sign": {"agree": 2, "disagree": 0, "too_close_to_tell": 1}, "on_each_pair's_order": {"agree": 3, "disagree": 0}, "mean_difference": 0.127, "mean_absolute_difference_as_percent_of_the_mean_size": 32.2, "mean_absolute_difference_in_changes_between_members_as_percent_of_their_mean_size": 12.7}}}]}